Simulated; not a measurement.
{"formula": "Li4NiRuO6", "space_group": "C2", "property": "relaxed structure and formation energy", "method": {"name": "r²SCAN+U (U = 2.4 eV on Ni)", "program": "dft", "known_error": "On oxides and halides with a U in our tests, it missed measured formation enthalpies by 0.03 eV per atom and volumes by 1% on average. Its competing phases and elements may have used any of our builds. Put on one zero, their energies agreed within 0.13 meV per atom in nine of ten, but about one magnetic run in fifty ended in another state."}, "notes": ["A learned potential took the relaxation's first steps, and DFT finished it. No distortion of lower symmetry was looked for, except any that an order of spins or orbitals brings, so the crystal may be unstable against one.", "The hull is built from a list of measured and predicted phases of these elements, in the same method. Most of those were relaxed by a learned potential and then loosely by DFT, which in a few left the potential's cell as it was.", "The energies of the metals with a U, and of O₂, F₂ and Cl₂, each have a shift that is fitted to measured formation enthalpies.", "A label such as Li1 counts that element's sites, in the structure's order.", "The formation energy is relative to bcc Li, Ni's fitted energy, hcp Ru and O₂'s fitted energy.", "Our list of phases has no other structure of this formula, so none was compared.", "Its gap is called direct or indirect in the zone of the magnetic cell, which is twice as large as the crystal's primitive cell and folds its bands.", "The calculation leaves out spin–orbit coupling, which is strong on Ru, and can change or remove the moments, and with them the order and any gap.", "r²SCAN+U can choose the wrong magnetic order, or give one to a crystal that really has none."], "caution": "Some of these results are doubtful; see the notes after them.", "values": {"formation_energy_eV_per_atom": -1.758, "energy_above_hull_meV_per_atom": 1, "band_gap_eV": 0.88, "gap_is_direct": false, "least_direct_gap_eV": 1.0, "density_g_per_cm3": 4.54, "volume_Å3_per_atom": 8.65, "magnetic_order": "antiferromagnetic", "kind_of_order_is_decided_in_this_method": true, "net_moment_μB_per_formula_unit": 0.0, "dimensions_of_bonding": 3, "is_polar": true, "nearest_neighbours_Å": {"Ni–O": 1.92, "Ru–O": 1.92, "Li–O": 2.03}, "neighbours": {"Li1 and Li4": "6 O at 2.05 to 2.13 Å [LiO₆ octahedron, angles 83 to 98°]", "Li2 and Li3": "6 O at 2.03 to 2.25 Å [LiO₆ octahedron, uneven bonds, angles 82 to 96°]", "Ni": "6 O (2 at 1.92, 2 at 1.93 and 2 at 2.09 Å) [NiO₆ octahedron, angles 83 to 93°]", "Ru": "6 O (2 at 1.92, 2 at 1.96 and 2 at 1.98 Å) [RuO₆ octahedron, angles 83 to 93°]", "O1, O2 and O3": "1 Ni at 1.92 to 2.09 Å, 1 Ru at 1.92 to 1.98 Å and 4 Li at 2.03 to 2.25 Å"}, "shortest_distances_of_other_pairs_Å": {"Li–Li": 2.77, "Li–Ru": 2.83, "Li–Ni": 2.86, "Ni–Ru": 2.89}, "lowest_mixture_of_other_formulas": [{"formula": "Li3RuO4", "space_group": "P2/c", "share_of_atoms": 0.5, "formation_energy_eV_per_atom": -1.882, "structure_is_from": "the Materials Project"}, {"formula": "Li2NiO3", "space_group": "C2/m", "share_of_atoms": 0.25, "formation_energy_eV_per_atom": -1.604, "structure_is_from": "the Materials Project"}, {"formula": "Li3Ni2RuO6", "space_group": "C2/m", "share_of_atoms": 0.25, "formation_energy_eV_per_atom": -1.667, "structure_is_from": "our own calculations"}], "energy_above_that_mixture_meV_per_atom": 1}, "structure": {"cell": {"a": 5.074, "b": 8.605, "c": 5.082, "beta": 110.71}, "sites": [["Li", "2a", 0, 0, 0], ["Li", "2a", 0, 0.3244, 0], ["Li", "2a", 0, 0.6466, 0], ["Li", "2b", 0, 0.1599, 0.5], ["Ni", "2b", 0, 0.4947, 0.5], ["Ru", "2b", 0, 0.8309, 0.5], ["O", "4c", 0.2219, 0.6589, 0.7314], ["O", "4c", 0.2495, 0.8374, 0.2816], ["O", "4c", 0.2419, 0.9841, 0.7426]], "relaxed_in": "r²SCAN+U (U = 2.4 eV on Ni)", "before_relaxation": {"source": "a calculated one from the Open Quantum Materials Database", "space_group": "C2", "cell": {"a": 5.026, "b": 8.697, "c": 5.009, "beta": 109.83}, "sites": [["Li", "2a", 0, 0, 0], ["Li", "2a", 0, 0.32, 0], ["Li", "2a", 0, 0.6535, 0], ["Li", "2b", 0, 0.1575, 0.5], ["Ni", "2b", 0, 0.4914, 0.5], ["Ru", "2b", 0, 0.825, 0.5], ["O", "4c", 0.2338, 0.6636, 0.738], ["O", "4c", 0.2379, 0.8277, 0.2648], ["O", "4c", 0.2433, 0.9815, 0.7384]]}}, "notes_on_the_results": {"notes": ["Through their 6 O, Li1 to Li3 each share edges with 8 Li, 2 Ni and 2 Ru, and corners with 2 Li (Li–O–Li 170 to 175°), 2 Ni and 2 Ru. Through its 6 O, Li4 shares edges with 6 Li, 3 Ni and 3 Ru, and corners with 6 Li (Li–O–Li 170 to 175°). Through its 6 O, Ni shares edges with 9 Li and 3 Ru, and corners with 6 Li. Through its 6 O, Ru shares edges with 9 Li and 3 Ni, and corners with 6 Li.", "Occupations of the d shells' natural orbitals, out of 1 for each spin, with U = 2.4 eV on Ni: Ni, majority 1.00 × 3, 0.99, 0.66 and minority 1.00 × 2, 0.99, 0.31, 0.24.", "The electrons with a U may settle in several states, and this is the lowest that a search found in this cell.", "The crystal has moments on Ru, which has no U, and in our tests on such compounds the gap in r²SCAN+U was typically a third of HSE06's."]}, "run_times": {"relaxation_and_ground_state": ["The learned potential PET-OMat, first guess at the structure, which DFT may not use (12 atoms): 10 s on 4 vCPUs (AMD EPYC).", "r²SCAN+U single point, 11 runs: from 9 s (24 atoms, 30 k-points, spin-polarised, light settings) to 36 s (12 atoms, 192 k-points, spin-polarised, light settings) on 4 vCPUs, summing to 4.9 min.", "r²SCAN+U single point, 13 runs (spin-polarised): from 7 s (24 atoms, 96 k-points, light settings) to 51 s (24 atoms, 196 k-points) on 16 vCPUs, summing to 3.2 min.", "r²SCAN+U search for the lowest filling of the orbitals, 3 runs (spin-polarised, light settings): from 29 s (24 atoms, 12 k-points) to 57 s (12 atoms, 3×3×3 k-mesh) on 4 vCPUs (Intel Xeon), summing to 2.1 min.", "r²SCAN+U relaxation, 4 runs (spin-polarised): from 17 s (12 atoms, 192 k-points, 10 steps) to 3.6 min (24 atoms, 108 k-points, 13 steps) on 16 vCPUs, summing to 4.8 min.", "r²SCAN+U single point with band energies, 3 runs (24 atoms, 196 k-points, spin-polarised): from 30 s (bands at 10 k-points) to 95 s (bands at 190 k-points) on 16 vCPUs (Intel Xeon), summing to 3.2 min.", "Together these used 3.5 vCPU-hours."]}}